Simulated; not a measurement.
{"formula": "Cs2NaSmCl6", "space_group": "Fm-3m", "property": "large polarons", "method": {"name": "r²SCAN+rVV10, by Fröhlich's model and Feynman's solution of it, from the band masses, the Born charges and the vibrations at Γ, with the response to a field in r²SCAN", "program": "our DFT code", "known_error": "In our tests on six simple semiconductors and halides, the electrons' coupling lay within 20% of the value that follows from measurements in five (listed by Devreese, arXiv:cond-mat/0004497) and was half of it in CuCl (whose measured phonon we took from memory), and holes, edges of d or f bands and compounds of Pb, Bi or Po weren't tested; none of those tests used our PAW files with 4f in the core."}, "notes": ["With 4f held in the core, the band edges are those of the other electrons, and the real crystal may have a 4f level between them.", "Masses are in electron masses, at the polar phonons' energy from each band edge, and α is the Fröhlich coupling. The model leaves out short-range forces, which can trap a carrier whatever its α.", "The remaining notes are on the crystal's structure and ground state.", "Sm is calculated as trivalent, with its 4f electrons held in the core, so their moment and levels are left out. Its PAW file is pslibrary's, regenerated with an added f projector that was set by agreement with VASP.", "Sm's empty 4f level may really lie below the conduction band, and narrow the gap.", "The gap in r²SCAN+rVV10 is usually too narrow, unless a real 4f level lies inside it."], "caution": "Some of these results are doubtful; see the notes after them.", "structure": {"cell": {"a": 10.742}, "sites": [["Cs", "8c", 0.25, 0.25, 0.25], ["Na", "4a", 0, 0, 0], ["Sm", "4b", 0.5, 0.5, 0.5], ["Cl", "24e", 0.2511, 0, 0]], "relaxed_in": "r²SCAN+rVV10", "starting_structure": "a calculated one from the Materials Project"}, "values": {"electron_frohlich_coupling": null, "electron_polaron_binding_meV": null, "electron_polaron_mass_m_e": null, "hole_frohlich_coupling": null, "hole_polaron_binding_meV": null, "hole_polaron_mass_m_e": null, "mean_longitudinal_polar_phonon_meV": null}, "ground_state": {"method": "r²SCAN+rVV10", "program": "our DFT code", "energy_above_hull_meV_per_atom": 0, "magnetic_order_without_4f_moments": "none"}, "notes_on_the_results": {"notes": ["A vibration at Γ is too near zero to tell whether the crystal would distort. It lies at 10i cm⁻¹, and its kinetic energy is 100% Cl.", "ε∞ is 2.69. What follows is for the undistorted crystal, and leaves out any vibration that stays imaginary with the long wave's own field. By the others, 1/ε∞ − 1/ε₀, as a mean over directions, is 0.249. The longitudinal polar modes that screen most lie between 7 and 37 meV. One mean stands for them only roughly. Of all this, only ε∞ counts as a value.", "Electrons, at Γ: the conductivity mass is 1.5, and α uses ⟨√m⟩² = 1.5, over 3 bands. Summed over the polar modes, α is 8.39, and with a mean phonon of 19 meV the length √(ħ/2mω) is 11.5 Å. The polaron is bound by 200 meV, and its mass is 73. The bands' mixing, which is left out, would make the polaron heavier. By direction and band, the masses run from about 0.98 to 4.2 or more, so one mass stands for them only roughly. The polaron's binding and mass are unsure, since so strongly coupled a carrier may well trap itself and hop, which a large polaron's model doesn't describe. None of these numbers for the electrons counts as a value, since the crystal may distort.", "Holes, at Γ: the conductivity mass is 2.2, and α uses ⟨√m⟩² = 2.6, over 3 bands. Summed over the polar modes, α is 11.01, and with a mean phonon of 19 meV the length √(ħ/2mω) is 8.8 Å. The polaron is bound by 304 meV, and its mass is 590. The bands' mixing, which is left out, would make the polaron heavier. By direction and band, the masses run from about 1.2 to 26 or more, so one mass stands for them only roughly. The polaron's binding and mass are unsure, since so strongly coupled a carrier may well trap itself and hop, which a large polaron's model doesn't describe. None of these numbers for the holes counts as a value, since the crystal may distort."]}, "run_times": {"this_property": ["Our DFT code, r²SCAN+rVV10 finite-difference Γ-point phonons with their ground state (10 atoms, 3×3×3 k-mesh): 3.8 min on 16 vCPUs (AMD EPYC).", "Our DFT code, r²SCAN DFPT permittivity and Born charges with their ground state (10 atoms, 3×3×3 k-mesh, 4×4×4 k-mesh for the field's response in a reduced basis, 8×8×8 k-mesh for the sum of the electric susceptibility): 2.6 min on 4 vCPUs (AMD EPYC).", "Our DFT code, r²SCAN+rVV10 single point with band energies (10 atoms, 3×3×3 k-mesh, bands at 49 k-points): 16 s on 4 vCPUs (AMD EPYC).", "Together these used 72 vCPU-minutes."]}}